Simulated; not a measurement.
{"formula": "Ga2SnBi2", "space_group": "P4/mbm", "property": "relaxed structure and formation energy", "method": {"name": "r²SCAN+rVV10", "program": "our DFT code"}, "notes": ["The values with spin–orbit coupling rest on a further run, with no atom moved. All the others leave it out. In our tests on six compounds, our DFT code and VASP differed by 0.01 eV per atom on average in the coupling's effect on the formation energy.", "The hull is built from a list of measured and predicted phases of these elements, in the same method. Most of those were relaxed by a learned potential and then loosely by DFT, which in a few left the potential's cell as it was.", "Without spin–orbit coupling, which lowers free atoms of Tl, Pb, Bi and Po, the cohesive energy is too high.", "The states at the Fermi level are averaged over about 0.1 eV.", "Our list of phases has no other structure of this formula, so none was compared."], "values": {"formation_energy_eV_per_atom": 0.206, "energy_above_hull_meV_per_atom": 206, "cohesive_energy_eV_per_atom": 2.72, "band_gap_eV": 0.0, "states_at_fermi_level_per_eV_per_atom": 0.48, "unenhanced_sommerfeld_coefficient_mJ_per_K2_per_mol_of_atoms": 1.14, "density_g_per_cm3": 8.42, "volume_Å3_per_atom": 26.68, "magnetic_order": "none", "formation_energy_with_spin_orbit_eV_per_atom": 0.223, "band_gap_with_spin_orbit_eV": 0.0, "states_at_fermi_level_with_spin_orbit_per_eV_per_atom": 0.5, "dimensions_of_bonding": 3, "is_polar": false, "nearest_neighbours_Å": {"Ga–Ga": 2.68, "Ga–Bi": 3.05, "Sn–Bi": 3.23}, "neighbours": {"Ga": "1 Ga at 2.68 Å and 6 Bi (2 at 3.05 and 4 at 3.23 Å)", "Sn": "4 Bi at 3.23 Å and 2 Sn at 3.36 Å", "Bi": "6 Ga (2 at 3.05 and 4 at 3.23 Å), 2 Sn at 3.23 Å and 2 Bi at 3.36 Å"}, "lowest_mixture_of_other_formulas": [{"formula": "Bi", "share_of_atoms": 0.4}, {"formula": "Ga", "share_of_atoms": 0.4}, {"formula": "Sn", "share_of_atoms": 0.2}], "energy_above_that_mixture_meV_per_atom": 206}, "structure": {"cell": {"a": 8.906, "c": 3.364}, "sites": [["Ga", "4g", 0.1065, 0.6065, 0], ["Sn", "2b", 0, 0, 0.5], ["Bi", "4h", 0.3084, 0.8084, 0.5]], "relaxed_in": "r²SCAN+rVV10", "before_relaxation": {"source": "a calculated one from the Alexandria database", "space_group": "P4/mbm", "cell": {"a": 9.054, "c": 3.384}, "sites": [["Ga", "4g", 0.1125, 0.6125, 0], ["Sn", "2b", 0, 0, 0.5], ["Bi", "4h", 0.3167, 0.8167, 0.5]]}}, "notes_on_the_results": {"notes": ["DFT reaches this structure both by itself and after a learned potential has taken the relaxation's first steps. No distortion of lower symmetry was looked for, except any that an order of spins or orbitals brings, so the crystal may be unstable against one.", "The formation energy is relative to α-Ga, grey Sn and rhombohedral Bi.", "No moments survive from a start with parallel spins."], "on_the_method": {"known_error": "On compounds with a large volume per atom in our tests, it missed measured formation enthalpies by 0.06 eV per atom and volumes by 1.7% on average. Its competing phases and elements may have used any of our builds. Put on one zero, their energies agreed within 0.13 meV per atom in nine of ten, but about one magnetic run in fifty ended in another state."}}, "run_times": {"relaxation_and_ground_state": ["The learned potential PET-MAD, first guess at the structure, which DFT may not use (10 atoms): 13 s on 4 vCPUs (AMD EPYC).", "Our DFT code, r²SCAN+rVV10 single point, 5 runs (10 atoms): from 8 s (112 k-points, light settings) to 21 s (324 k-points) on 4 vCPUs (AMD EPYC), summing to 78 s.", "Our DFT code, r²SCAN+rVV10 relaxation, 3 runs (10 atoms): from 9 s (144 k-points, 6 steps) to 16 s (144 k-points, 11 steps) on 16 vCPUs (AMD EPYC), summing to 39 s.", "Our DFT code, r²SCAN+rVV10 relaxation (10 atoms, 72 k-points, 5 steps): 17 s on 4 vCPUs (AMD EPYC).", "Our DFT code, r²SCAN+rVV10 single point with band energies (10 atoms, 192 k-points, bands at 109 k-points): 11 s on 16 vCPUs (AMD EPYC).", "Our DFT code, r²SCAN+rVV10 single point with density of states (10 atoms, 108 k-points, 864-point k-mesh for the density of states): 9 s on 16 vCPUs (AMD EPYC).", "Our DFT code, r²SCAN+rVV10+SOC single point with density of states (10 atoms, 108 k-points, 864-point k-mesh for the density of states): 28 s on 16 vCPUs (AMD EPYC).", "Together these used 30 vCPU-minutes."]}}